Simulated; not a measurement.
{"formula": "MnCoNiZn", "space_group": "F-43m", "property": "plasma frequency and Fermi velocity", "method": {"name": "r²SCAN", "program": "The DFT code and BoltzTraP2 26.3.1", "known_error": "In our tests on 28 metals, its plasma frequencies missed the measured ones by 13% in the median and were mostly too high, most of all in the magnets Fe and FeSn, at 1.7 and 2.6 times the measured."}, "notes": ["BoltzTraP2 interpolated the bands from 145 irreducible k-points. The sums over the Fermi surface are at 300 K, without spin–orbit coupling. The plasma frequency is Drude's, unscreened. All electrons are taken to have one mean free path λ, which isn't calculated. Correlations that make electrons heavier are left out.", "These are the figures of the magnetic order that is given, and can change much with that order.", "The remaining notes are on the crystal's structure and ground state.", "r²SCAN puts the magnetic metals Cr, Fe and Co too low in energy beside many of their compounds, so one that has been made can seem unstable, most of all where that element is among its competing phases.", "r²SCAN can give a metal moments that are too large, or that the real one lacks, and can choose the wrong order."], "values": {"plasma_frequency_eV": 5.03, "rms_fermi_velocity_1e5_m_per_s": 4.47, "resistivity_times_mean_free_path_1e-16_ohm_m2": 9.94, "spin_polarisation_of_current_percent": 60}, "structure": {"cell": {"a": 5.722}, "sites": [["Mn", "4a", 0, 0, 0], ["Co", "4c", 0.25, 0.25, 0.25], ["Ni", "4d", 0.75, 0.75, 0.75], ["Zn", "4b", 0.5, 0.5, 0.5]], "relaxed_in": "r²SCAN", "starting_structure": "a calculated one from the Open Quantum Materials Database"}, "ground_state": {"method": "r²SCAN", "program": "dft", "energy_above_hull_meV_per_atom": 70, "magnetic_order": "ferromagnetic"}, "notes_on_the_results": {"notes": ["The mean plasma frequency is 4.50 eV for the majority spin and 2.24 eV for the minority spin, which add in squares. In these sums the two spins have 0.23 and 0.34 states per eV and atom, with root-mean-square velocities of 6.32 and 2.57 × 10⁵ m/s. With one relaxation time, the current's spin polarisation is 60%, in favour of the majority spin."]}, "run_times": {"this_property": ["r²SCAN single point with band energies, 3 runs (4 atoms, 17×17×17 k-mesh, spin-polarised): from 29 s (bands at 72 k-points) to 41 s (bands at 320 k-points) on 4 vCPUs (AMD EPYC), summing to 1.7 min.", "BoltzTraP2, band interpolation and Boltzmann transport, 2 runs (4 atoms, 8 bands): 22 s (145 irreducible k-points) and 24 s (72 irreducible k-points) on 4 vCPUs (AMD EPYC).", "Together these used 10 vCPU-minutes."]}}